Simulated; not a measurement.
{"material": "amorphous SiO₂/largely crystalline HfO₂ with an oxide layer of 75% Zr and 25% Nb", "family": "dipole layers between amorphous silica and largely crystalline hafnia", "design": {"dopant": "Nb", "codopant": "Zr", "share": 75}, "added_cations_1e14_per_cm2": {"Nb": 1.81, "Zr": 5.44}, "method": "Learned potentials made this structure. NEP89 quenched the two films, and PET-MAD relaxed them, and then, with every mass set to 25 u, melted the middle of the stack at 5000 K, held it at 3200 K for 4.5 ps, cooled it to 1400 K in 9 ps and then to 100 K, and relaxed it. r²SCAN at 500 eV (PAW, Γ point, dipole correction) then relaxed it for up to 12 steps, towards 0.12 eV/Å. Atoms tagged 0 stayed where the potentials put them, and those tagged 2 moved as one body. The undoped stacks' and crystalline oxides' values were calculated beforehand in the DFT code, with the same PAW files. A threshold shift is the vacuum step of a blank, which is the same stack with a layer of HfO₂, less this stack's.", "check_against_measurements": "This method missed its check: for six elements, differences between mean shifts were 0.32 V off, where 0.25 was allowed and predicting no change gives 0.44. That supports a large change's direction, and not its size. The other quantities are unchecked. No measured shift was compared for Nb. No measured shift was compared for Zr.", "limits": "There is no silicon channel, gate metal or fixed charge, and the layer was put at the interface by hand. The potentials have no explicit long-range electrostatics. PET-MAD's energies favour large dipoles more than r²SCAN's do, so it probably exaggerates differences between layers. The slab's free faces can set its gap. The melt's height is fixed by an assumed volume for each oxide, which the added thickness mostly repeats.", "note": "This is one small glass. Its step scatters from glass to glass by 0.6 to 1.2 V, depending on the layer, so only the mean of many is a prediction. A state's shares are as the DFT code divides it among the atoms, and another division would give other shares.", "zero_of_the_shifts": "The blank only adds HfO₂ to HfO₂, which should shift nothing, yet its vacuum step lies 0.26 ± 0.05 V from that of the stack with no layer, for an unknown cause. So the zero of these shifts is unsure by about that much, and those from the blank were mostly more negative than the measured ones. This layer's mean shift is negative from the blank and positive from the stack with no layer, so the calculation doesn't show which way it moves a threshold.", "threshold_shift_of_all_cells_V": {"mean": -0.087, "standard_error": 0.065, "cells": 128, "mean_from_the_stack_with_no_layer": 0.178}, "r2SCAN": {"vacuum_step_hafnia_less_silica_eV": -1.735, "slab_gap_eV": 3.591, "highest_filled_state_shares": {"O": 0.95, "Si": 0.0, "Hf": 0.05, "Zr": 0.0, "Nb": 0.0}, "lowest_empty_state_shares": {"O": 0.3, "Si": 0.0, "Hf": 0.06, "Zr": 0.04, "Nb": 0.6}, "threshold_shift_V": 0.117, "largest_force_left_eV_per_angstrom": 0.053, "dopants": {"Nb": {"effective_coordination_number": 4.57, "oxygen_bond_angstrom": 1.914, "share_of_its_oxygens_on_Si": 0.0, "share_of_its_oxygens_on_Hf": 0.6}, "Zr": {"effective_coordination_number": 5.21, "oxygen_bond_angstrom": 2.079, "share_of_its_oxygens_on_Si": 0.28, "share_of_its_oxygens_on_Hf": 0.52}}, "Si_O_Si_bridges": 45, "oxygens_on_one_Si": 6, "O_O_bonds": 0}, "structure_from_the_learned_potentials": {"cell_angstrom": [10.5, 10.5, 29.0], "elements": "O O O O Si O Si O O O O O Si O O Si Si Si O Si Si O O O Si O Si O O Si O O O Si O O O O O Si Si O O Si O O O O O Si Si O O O O O O Si Si O Si O O O Si Si O O Si O O Si O O Hf Hf O O O O O O O O O Hf Hf O Hf O Hf Hf Hf Hf O O Hf O Hf O O O O O O O O Hf Hf O Hf Hf Hf O O O Hf O O O O O O Hf O Hf O O O O O O Hf Hf O O O Hf O O O O Hf Hf O O Zr Zr O Zr O O O O Zr Nb O O O O O O Nb O Zr O Zr O O", "tags": "1011000011011110101110010000111011011111000100010111010000001110010100101121121211222112121112222122121112122222112222212112111112122121111222121111111111111111111111111", "positions_angstrom": [[1.973, 6.38, 10.289], [8.443, 6.073, 7.637], [6.358, 6.876, 11.758], [4.87, 10.241, 11.333], [9.724, 2.888, 8.118], [2.887, 0.908, 7.822], [4.263, 3.494, 6.79], [10.034, 6.24, 5.627], [1.052, 9.21, 9.729], [0.035, 0.304, 11.486], [4.219, 4.968, 6.123], [9.927, 6.563, 10.04], [3.751, 1.707, 8.946], [3.911, 8.061, 10.222], [0.502, 5.494, 12.379], [7.697, 0.242, 5.648], [2.497, 2.339, 11.646], [8.454, 5.959, 6.004], [6.739, 1.418, 11.401], [4.594, 4.712, 11.697], [5.368, 6.993, 13.066], [3.634, 6.554, 7.985], [2.22, 6.694, 5.821], [1.024, 2.759, 11.136], [1.938, 1.7, 6.736], [7.77, 4.581, 5.413], [6.352, 8.117, 5.907], [4.83, 7.526, 5.763], [7.743, 5.28, 10.012], [5.963, 0.447, 10.4], [8.391, 5.615, 12.647], [3.028, 2.708, 6.034], [8.927, 8.801, 8.797], [9.04, 5.612, 9.081], [8.655, 2.882, 6.931], [9.52, 1.941, 9.479], [5.676, 5.173, 16.618], [4.361, 5.711, 12.95], [3.032, 1.504, 10.367], [10.169, 1.863, 10.996], [7.491, 9.409, 8.291], [9.236, 10.458, 5.204], [0.541, 7.594, 7.722], [0.932, 9.46, 11.318], [6.641, 9.567, 5.175], [3.904, 3.24, 8.383], [10.012, 4.357, 8.753], [6.858, 9.815, 9.699], [6.643, 8.289, 7.49], [3.45, 6.613, 9.626], [7.263, 5.538, 11.532], [4.43, 8.286, 12.896], [7.672, 0.173, 7.282], [0.398, 8.04, 11.898], [0.144, 10.117, 7.489], [0.609, 8.67, 5.32], [5.844, 3.1, 6.619], [0.024, 8.908, 8.57], [0.727, 7.261, 6.121], [7.322, 1.73, 5.096], [0.605, 6.56, 11.174], [3.569, 3.516, 11.855], [4.403, 5.451, 10.264], [1.306, 0.767, 5.564], [0.179, 10.134, 5.859], [3.896, 9.007, 11.546], [0.671, 2.4, 7.537], [7.763, 0.131, 18.358], [3.73, 6.478, 6.388], [7.495, 7.1, 5.361], [5.258, 1.179, 9.134], [7.357, 3.101, 6.002], [7.752, 3.658, 18.188], [7.502, 8.884, 20.065], [7.394, 7.145, 23.476], [6.369, 3.621, 19.85], [10.202, 8.895, 20.192], [8.542, 1.896, 23.904], [4.299, 0.115, 15.052], [8.868, 3.647, 22.091], [10.115, 1.777, 20.245], [2.53, 4.564, 17.337], [3.292, 5.392, 23.902], [0.895, 3.643, 21.898], [0.856, 8.895, 23.857], [6.277, 0.099, 19.793], [6.138, 0.446, 15.622], [8.544, 8.894, 23.904], [4.177, 5.413, 18.116], [6.143, 3.648, 21.892], [4.061, 1.8, 18.14], [8.907, 1.866, 18.597], [6.455, 7.152, 19.84], [7.395, 3.645, 23.478], [3.298, 8.899, 23.901], [6.102, 8.897, 23.846], [4.734, 8.898, 22.371], [2.322, 1.569, 19.063], [9.986, 8.896, 22.382], [3.297, 1.896, 23.9], [2.461, 8.393, 16.809], [3.614, 3.645, 22.083], [8.432, 3.668, 14.439], [4.736, 10.377, 18.265], [4.963, 8.77, 20.225], [3.618, 7.146, 22.091], [0.612, 1.733, 15.555], [4.734, 1.897, 22.371], [7.398, 0.144, 23.478], [0.853, 1.897, 23.859], [9.985, 1.896, 22.383], [2.147, 3.644, 23.481], [8.962, 9.015, 18.552], [0.786, 4.317, 15.156], [8.867, 7.149, 22.086], [6.097, 5.396, 23.848], [2.147, 7.145, 23.482], [6.144, 7.144, 21.89], [0.896, 7.148, 21.897], [5.036, 5.503, 20.125], [3.617, 0.148, 22.084], [4.811, 3.606, 18.558], [5.878, 1.848, 17.024], [2.152, 0.145, 23.483], [7.922, 7.215, 18.212], [8.979, 5.36, 18.392], [10.287, 3.597, 17.829], [4.981, 1.762, 20.182], [7.46, 1.91, 20.037], [0.85, 5.4, 23.85], [8.314, 5.549, 16.308], [8.54, 5.398, 23.901], [4.731, 5.395, 22.373], [3.692, 8.639, 18.474], [6.101, 1.898, 23.845], [0.076, 7.468, 17.947], [7.57, 5.376, 19.913], [1.053, 7.256, 19.779], [10.264, 5.704, 19.959], [8.87, 0.145, 22.092], [0.896, 0.144, 21.902], [6.145, 0.145, 21.891], [1.016, 0.364, 19.793], [9.981, 5.399, 22.377], [6.587, 9.079, 16.23], [9.392, 9.111, 16.388], [7.457, 2.274, 13.034], [7.131, 3.575, 16.064], [2.166, 9.135, 19.631], [9.54, 0.475, 15.492], [0.946, 9.784, 14.97], [0.199, 6.901, 15.0], [2.889, 2.078, 16.427], [6.16, 2.454, 14.607], [9.814, 5.231, 13.982], [0.674, 8.22, 16.133], [2.428, 9.601, 11.909], [7.939, 0.558, 14.222], [6.194, 6.964, 14.43], [8.485, 1.814, 16.506], [10.304, 0.241, 18.155], [6.208, 4.253, 11.847], [1.248, 3.379, 16.612], [9.207, 2.473, 12.119], [6.718, 7.036, 16.332], [2.417, 1.6, 13.084], [2.451, 0.767, 14.842], [5.266, 7.268, 18.027], [2.834, 6.727, 19.018]]}, "structure_after_r2SCAN": {"cell_angstrom": [10.5, 10.5, 29.0], "elements": "O O O O Si O Si O O O O O Si O O Si Si Si O Si Si O O O Si O Si O O Si O O O Si O O O O O Si Si O O Si O O O O O Si Si O O O O O O Si Si O Si O O O Si Si O O Si O O Si O O Hf Hf O O O O O O O O O Hf Hf O Hf O Hf Hf Hf Hf O O Hf O Hf O O O O O O O O Hf Hf O Hf Hf Hf O O O Hf O O O O O O Hf O Hf O O O O O O Hf Hf O O O Hf O O O O Hf Hf O O Zr Zr O Zr O O O O Zr Nb O O O O O O Nb O Zr O Zr O O", "tags": "1011000011011110101110010000111011011111000100010111010000001110010100101121121211222112121112222122121112122222112222212112111112122121111222121111111111111111111111111", "positions_angstrom": [[1.907, 6.437, 10.255], [8.443, 6.073, 7.637], [6.222, 6.936, 11.538], [4.856, 10.283, 11.301], [9.724, 2.888, 8.118], [2.887, 0.908, 7.822], [4.263, 3.494, 6.79], [10.034, 6.24, 5.627], [1.05, 9.242, 9.719], [-0.025, 0.334, 11.45], [4.219, 4.968, 6.123], [9.862, 6.592, 10.013], [3.752, 1.709, 8.92], [3.827, 8.133, 10.17], [0.422, 5.53, 12.328], [7.697, 0.242, 5.648], [2.419, 2.42, 11.556], [8.454, 5.959, 6.004], [6.681, 1.541, 11.198], [4.514, 4.766, 11.665], [5.322, 7.071, 12.906], [3.634, 6.554, 7.985], [2.22, 6.694, 5.821], [0.964, 2.794, 10.977], [1.938, 1.7, 6.736], [7.77, 4.581, 5.413], [6.352, 8.117, 5.907], [4.83, 7.526, 5.763], [7.684, 5.239, 9.909], [5.936, 0.447, 10.316], [8.312, 5.803, 12.454], [3.028, 2.708, 6.034], [8.928, 8.809, 8.796], [9.026, 5.6, 9.06], [8.655, 2.882, 6.931], [9.448, 1.937, 9.449], [5.527, 5.39, 16.361], [4.338, 5.768, 12.922], [3.066, 1.559, 10.359], [10.113, 1.881, 10.952], [7.491, 9.409, 8.291], [9.236, 10.458, 5.204], [0.541, 7.594, 7.722], [0.884, 9.501, 11.3], [6.641, 9.567, 5.175], [3.904, 3.24, 8.383], [10.012, 4.357, 8.753], [6.858, 9.789, 9.709], [6.643, 8.289, 7.49], [3.383, 6.666, 9.6], [7.167, 5.62, 11.38], [4.339, 8.329, 12.825], [7.672, 0.173, 7.282], [0.341, 8.084, 11.863], [0.144, 10.117, 7.489], [0.609, 8.67, 5.32], [5.844, 3.1, 6.619], [0.024, 8.908, 8.57], [0.727, 7.261, 6.121], [7.322, 1.73, 5.096], [0.541, 6.601, 11.14], [3.472, 3.595, 11.842], [4.314, 5.494, 10.239], [1.306, 0.767, 5.564], [0.179, 10.134, 5.859], [3.832, 9.083, 11.488], [0.671, 2.4, 7.537], [7.54, 0.347, 18.034], [3.73, 6.478, 6.388], [7.495, 7.1, 5.361], [5.223, 1.089, 9.016], [7.357, 3.101, 6.002], [7.556, 3.871, 17.904], [7.29, 9.113, 19.754], [7.177, 7.376, 23.154], [6.17, 3.85, 19.54], [9.993, 9.12, 19.884], [8.325, 2.126, 23.582], [4.164, 0.243, 14.871], [8.651, 3.878, 21.769], [9.907, 1.984, 19.926], [2.346, 4.751, 17.058], [3.075, 5.622, 23.58], [0.677, 3.873, 21.576], [0.638, 9.126, 23.535], [6.069, 0.328, 19.475], [5.982, 0.628, 15.429], [8.326, 9.124, 23.582], [3.979, 5.639, 17.804], [5.926, 3.878, 21.57], [3.873, 2.036, 17.842], [8.697, 2.081, 18.288], [6.252, 7.371, 19.532], [7.177, 3.876, 23.156], [3.081, 9.13, 23.579], [5.884, 9.128, 23.524], [4.517, 9.128, 22.049], [2.039, 1.795, 18.611], [9.768, 9.127, 22.06], [3.08, 2.127, 23.578], [2.252, 8.843, 16.498], [3.396, 3.876, 21.761], [8.201, 3.86, 14.215], [4.554, 10.611, 17.932], [4.753, 9.006, 19.908], [3.401, 7.377, 21.769], [0.487, 1.792, 15.474], [4.516, 2.128, 22.049], [7.18, 0.375, 23.156], [0.636, 2.128, 23.537], [9.768, 2.127, 22.061], [1.93, 3.875, 23.159], [8.744, 9.231, 18.251], [0.586, 4.362, 14.934], [8.649, 7.379, 21.764], [5.88, 5.627, 23.526], [1.93, 7.376, 23.16], [5.927, 7.375, 21.568], [0.679, 7.379, 21.575], [4.823, 5.748, 19.809], [3.4, 0.379, 21.762], [4.587, 3.842, 18.288], [5.714, 2.101, 16.796], [1.935, 0.376, 23.161], [7.751, 7.405, 17.951], [8.815, 5.542, 18.116], [10.099, 3.774, 17.597], [4.746, 1.973, 19.871], [7.237, 2.126, 19.726], [0.632, 5.631, 23.528], [8.229, 5.748, 16.047], [8.322, 5.629, 23.579], [4.514, 5.626, 22.051], [3.495, 8.884, 18.173], [5.884, 2.129, 23.523], [-0.095, 7.708, 17.659], [7.367, 5.588, 19.626], [0.861, 7.499, 19.473], [10.082, 5.933, 19.668], [8.653, 0.376, 21.77], [0.679, 0.375, 21.58], [5.928, 0.376, 21.57], [0.8, 0.579, 19.46], [9.764, 5.63, 22.055], [6.443, 9.246, 15.991], [9.181, 9.274, 16.087], [7.312, 2.441, 12.828], [6.906, 3.762, 15.811], [1.976, 9.369, 19.349], [9.346, 0.63, 15.204], [0.659, 9.931, 14.591], [0.108, 7.035, 14.799], [2.792, 2.303, 16.099], [5.981, 2.588, 14.375], [9.63, 5.382, 13.876], [0.481, 8.439, 15.847], [2.377, 9.681, 11.888], [7.711, 0.688, 13.998], [6.277, 7.088, 14.172], [8.306, 2.012, 16.204], [10.076, 0.412, 17.85], [6.141, 4.321, 11.771], [1.096, 3.49, 16.406], [9.174, 2.482, 12.101], [6.6, 7.244, 16.093], [2.251, 1.687, 12.98], [2.287, 0.825, 14.695], [5.066, 7.508, 17.721], [2.623, 6.982, 18.648]]}, "run_times": ["melt and quench of 2 cells with the learned potential PET-MAD, 64 runs (169 atoms): 2,537 to 5,374 s each on 4 vCPUs (AMD EPYC, Intel Xeon).", "r²SCAN relaxation, 128 runs (169 atoms): 93 to 1,081 s each on 16 vCPUs (AMD EPYC, Intel Xeon).", "HSE06 single point, 4 runs (169 atoms): 486 to 819 s each on 16 vCPUs (AMD EPYC, Intel Xeon)."]}